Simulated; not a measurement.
{"formula": "SrCa2Mg2Ga2", "space_group": "R-3m", "property": "plasma frequency and Fermi velocity", "method": {"name": "r²SCAN", "program": "The DFT code and BoltzTraP2 26.3.1", "known_error": "In our tests on 28 metals, its plasma frequencies missed the measured ones by 13% in the median and were mostly too high, most of all in the magnets Fe and FeSn, at 1.7 and 2.6 times the measured."}, "notes": ["BoltzTraP2 interpolated the bands from 319 irreducible k-points. The sums over the Fermi surface are at 300 K, without spin–orbit coupling. The plasma frequency is Drude's, unscreened. All electrons are taken to have one mean free path λ, which isn't calculated. Correlations that make electrons heavier are left out."], "values": {"plasma_frequency_eV": 2.17, "rms_fermi_velocity_1e5_m_per_s": 4.06, "resistivity_times_mean_free_path_1e-16_ohm_m2": 46.0, "lowest_plasma_frequency_eV": 2.06, "highest_plasma_frequency_eV": 2.23, "resistivity_times_mean_free_path_along_best_axis_1e-16_ohm_m2": 43.4, "resistivity_times_mean_free_path_along_worst_axis_1e-16_ohm_m2": 52.1}, "structure": {"cell": {"a": 4.875, "c": 28.958}, "sites": [["Sr", "3a", 0, 0, 0], ["Ca", "6c", 0, 0, 0.1308], ["Mg", "6c", 0, 0, 0.4095], ["Ga", "6c", 0, 0, 0.25]], "relaxed_in": "r²SCAN", "starting_structure": "a calculated one from the Alexandria database"}, "ground_state": {"method": "r²SCAN", "program": "dft", "energy_above_hull_meV_per_atom": 46, "magnetic_order": "none"}, "notes_on_the_results": {"notes": ["The plasma frequency is 2.23 eV in the ab plane and 2.06 along c, with a root mean square of 2.17. On their own k-mesh, these sums have 0.31 states per eV and atom at the Fermi level.", "The resistivity times λ is 43.4 × 10⁻¹⁶ Ω m² in the ab plane and 52.1 along c, with a harmonic mean of 46.0."]}, "run_times": {"this_property": ["r²SCAN single point with band energies, 2 runs (7 atoms, 256 k-points): 12 s (bands at 50 k-points) and 13 s (bands at 132 k-points) on 4 vCPUs.", "r²SCAN single point with band energies, 3 runs (7 atoms, 256 k-points): from 7 s (bands at 319 k-points) to 9 s (bands at 320 k-points) on 16 vCPUs (AMD EPYC), summing to 25 s.", "BoltzTraP2, band interpolation and Boltzmann transport, 3 runs (7 atoms, 5 bands): from 3 s (50 irreducible k-points) to 4 s (319 irreducible k-points) on 4 vCPUs (AMD EPYC), summing to 10 s.", "Together these used 9.0 vCPU-minutes."]}}